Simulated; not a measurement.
{"series": "Permittivity and gap: rutile TiO₂ with 2 Al for Ti and 1 O vacancy in 16 formula units, in the lowest arrangement found, as a (hkl) film at −2% biaxial strain", "what_changes": "the film's plane", "about": "These values are gathered from the members' own records, and the series may have further members that aren't given here. A pair of members is compared in the methods that have both. The methods disagree on it if two put it in opposite orders, each by more than any stated margin, and it's otherwise too close to tell if one is within that margin. Signs are counted likewise. A percentage is null where the mean size is within the margin. Agreement between methods doesn't show that they're right.", "quantities": [{"quantity": "1000 over the static permittivity normal to the film", "methods_and_checks": ["DFT in VASP at 0 K, in small ordered cells, from structures that the learned potential PET-MAD proposed. Each functional has its own relaxations. A ferroelectric cell's permittivity is that of one frozen domain. So a dopant or strain that makes it more polar can lower it here, and yet raise it at room temperature, by bringing the Curie point nearer. No such permittivity has a check against measurements. Of the checks against measurements that bear on such cells, r²SCAN+rVV10 passed 1 and missed 4, as the members' records say. It missed the check of changes with doping and alloying. A doped cell is one arrangement in one shape of cell, either of which can decide the sign of a change. Undoped rutile TiO₂ is much too soft here. Its permittivity in r²SCAN+rVV10 is about 270 along a and 440 along c, against a measured 90 and 167 at room temperature, and 115 and 251 at 4 K (Samara and Peercy). So it probably turns polar too readily with strain or dopants. In PBEsol even the stress-free crystal distorts, by its vibration at (½, ½, ¼), which the real one doesn't."], "members": [{"note": "By formal charges, its ions' shifts give a polarisation in µC/cm² of 7.4 in r²SCAN+rVV10, 7.6 in PBEsol and 7.5 in the LDA. Its own record lists a doubt.", "r²SCAN+rVV10": 3.0, "PBEsol": 0.5, "LDA": 3.7}, {"note": "By formal charges, its ions' shifts give a polarisation in µC/cm² of 7.8 in r²SCAN+rVV10, 8.1 in PBEsol and 7.9 in the LDA. Its own record lists a doubt.", "r²SCAN+rVV10": 12.6, "PBEsol": 8.7, "LDA": 13.8}, {"note": "By formal charges, its ions' shifts give a polarisation in µC/cm² of 7.5 in r²SCAN+rVV10, 7.5 in PBEsol and 7.6 in the LDA. Its own record lists a doubt.", "r²SCAN+rVV10": 4.2, "PBEsol": 1.5, "LDA": 4.9}, {"note": "By formal charges, its ions' shifts give a polarisation in µC/cm² of 1 in r²SCAN+rVV10, 0.8 in PBEsol and 2 in the LDA. Its own record lists a doubt."}]}, {"quantity": "1000 over the mean static permittivity", "methods_and_checks": ["DFT in VASP at 0 K, in small ordered cells, from structures that the learned potential PET-MAD proposed. Each functional has its own relaxations. A ferroelectric cell's permittivity is that of one frozen domain. So a dopant or strain that makes it more polar can lower it here, and yet raise it at room temperature, by bringing the Curie point nearer. No such permittivity has a check against measurements. Of the checks against measurements that bear on such cells, r²SCAN+rVV10 passed 1 and missed 4, as the members' records say. It missed the check of changes with doping and alloying. A doped cell is one arrangement in one shape of cell, either of which can decide the sign of a change. Undoped rutile TiO₂ is much too soft here. Its permittivity in r²SCAN+rVV10 is about 270 along a and 440 along c, against a measured 90 and 167 at room temperature, and 115 and 251 at 4 K (Samara and Peercy). So it probably turns polar too readily with strain or dopants. In PBEsol even the stress-free crystal distorts, by its vibration at (½, ½, ¼), which the real one doesn't."], "members": [{"note": "By formal charges, its ions' shifts give a polarisation in µC/cm² of 7.4 in r²SCAN+rVV10, 7.6 in PBEsol and 7.5 in the LDA. Its own record lists a doubt.", "r²SCAN+rVV10": 6.4, "PBEsol": 1.4, "LDA": 7.5}, {"note": "By formal charges, its ions' shifts give a polarisation in µC/cm² of 7.8 in r²SCAN+rVV10, 8.1 in PBEsol and 7.9 in the LDA. Its own record lists a doubt.", "r²SCAN+rVV10": 9.7, "PBEsol": 5.5, "LDA": 10.6}, {"note": "By formal charges, its ions' shifts give a polarisation in µC/cm² of 7.5 in r²SCAN+rVV10, 7.5 in PBEsol and 7.6 in the LDA. Its own record lists a doubt.", "r²SCAN+rVV10": 7.3, "PBEsol": 3.2, "LDA": 8.3}, {"note": "By formal charges, its ions' shifts give a polarisation in µC/cm² of 1 in r²SCAN+rVV10, 0.8 in PBEsol and 2 in the LDA. Its own record lists a doubt."}]}, {"quantity": "the permittivity between fields of ±1 MV/cm normal to the film", "methods_and_checks": ["DFT in VASP at 0 K, in small ordered cells, from structures that the learned potential PET-MAD proposed. Each functional has its own relaxations. Of the checks against measurements that bear on such cells, r²SCAN+rVV10 passed none and missed 1, as the members' records say. A doped cell is one arrangement in one shape of cell, either of which can decide the sign of a change."], "members": [{"note": "The field switches it in PBEsol. Its own record lists a doubt.", "r²SCAN+rVV10": 191.0, "PBEsol": 249.0, "LDA": 183.0}, {"note": "Its own record lists a doubt.", "r²SCAN+rVV10": 76.3, "PBEsol": 96.4, "LDA": 70.1}, {"note": "Its own record lists a doubt.", "r²SCAN+rVV10": 166.0, "PBEsol": 219.0, "LDA": 156.0}, {"note": "Its own record lists a doubt."}]}, {"quantity": "the gap, in eV", "methods_and_checks": ["DFT in VASP at 0 K, in small ordered cells, from structures that the learned potential PET-MAD proposed. Each functional has its own relaxations, but for the hybrids and any G₀W₀, which are on the r²SCAN+rVV10 structures. Of the checks against measurements that bear on such cells, HSE06 passed 1 and missed none, as the members' records say. A doped cell is one arrangement in one shape of cell, either of which can decide the sign of a change."], "members": [{"note": "Its own record lists a doubt.", "r²SCAN+rVV10": 2.35, "PBEsol": 1.97, "LDA": 1.94, "HSE06": 3.56, "dielectric-dependent hybrid": 3.33}, {"note": "Its own record lists a doubt.", "r²SCAN+rVV10": 2.4, "PBEsol": 2.03, "LDA": 2.02, "HSE06": 3.58, "dielectric-dependent hybrid": 3.4}, {"note": "Its own record lists a doubt.", "r²SCAN+rVV10": 2.33, "PBEsol": 1.96, "LDA": 1.94, "HSE06": 3.54, "dielectric-dependent hybrid": 3.33}, {"note": "Its own record lists a doubt.", "r²SCAN+rVV10": 2.44, "PBEsol": 2.09, "LDA": 1.99, "HSE06": 3.63, "dielectric-dependent hybrid": 3.48}]}]}